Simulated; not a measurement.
{"material": "amorphous Sn₄₀In₃₆Si₂₄ oxide", "family": "amorphous oxide semiconductors", "design": {"base": "Sn", "second": "In", "second_percent": 36, "third": "Si", "third_percent": 24, "fourth": null, "fourth_percent": 0}, "nominal_atomic_percent": {"In": 12.77, "O": 64.54, "Si": 8.51, "Sn": 14.18}, "method": "One cell of this glass, which learned potentials quenched from the melt and DFT then relaxed. One cell's values scatter about the glass's. Springs kept the hot anions from pairing. So fast a quench leaves more disorder than a real glass has, and the composition may really crystallise or unmix. VASP then calculated the cells in r²SCAN+rVV10 at one k-point, without spin. A cell counts as relaxed if no force is over 0.15 eV/Å. A learned potential proposes how the ions follow a strain or a field, and directions in which it slides are pinned. That can leave one cell's modulus a fifth too high. The moduli are Voigt's averages, an upper bound. Neighbours are counted within 1.32 times the cation's usual distance to its three nearest anions, and their means are over the cations. The mean bond length averages each kind of bond's median. The formation energy is from the elements' crystals and molecules, whose runs had their own cutoff and k-meshes, with no correction. The electrons' responses are plain r²SCAN's. ε∞ is from our DFT code, by perturbation theory on a 3×3×3 mesh, with the cells as VASP had relaxed them. The ions' part of κ is VASP's, with Born charges from a finite field at one k-point. The spectrum is VASP's, of independent electrons on a 3×3×3 mesh, with the empty bands raised by HSE06's shift. Tauc's line is fitted where α is 30,000 to 200,000 per cm, and no gap is given where it ends well below the cells' lowest transitions. The index is at 633 nm, from our DFT code's ε∞, with that spectrum's dispersion.", "check_against_measurements": {"summary": "Against measurements on dense films and bulk glasses of oxides and oxynitrides, this method's mean error, and its root-mean-square error in a change, were: density 1% low and 5% (45 cases); Young's modulus 18% low and 21% (29 cases); index 1% high and 3% (34 cases); dielectric constant κ 3% low and 37% (76 cases); Tauc gap 13% low and 23% (31 cases, and 1 with no value). Over amorphous materials of all sorts, they were 1% high and 2% for 50 bond lengths, and 1% high and 13% for 53 coordination numbers. No formation energy or thermal conductivity was compared. Those cases had ε∞ from VASP's finite field at one k-point, so the index and κ with our DFT code's ε∞ haven't been compared with measurements.", "properties": {"density": {"bar": "met", "least_change_taken_as_resolved": "12%"}, "Young's modulus": {"bar": "missed, with an error in a change of 21% (23% among films), against a bar of 11% and 64% for predicting no change", "least_change_taken_as_resolved": "26%"}, "refractive index": {"bar": "missed, with an error in a change of 4.1% among films, against a bar of 3.5% and 19% for predicting no change", "least_change_taken_as_resolved": "7%"}, "dielectric constant κ": {"bar": "missed, with an error in a change of 37% (45% among films), against a bar of 15% and 90% for predicting no change", "least_change_taken_as_resolved": "57%"}, "mean bond length": {"bar": "missed, with an error in a change of 2.7% among films, against a bar of 2% and 22% for predicting no change", "least_change_taken_as_resolved": "4%"}, "mean coordination number": {"bar": "missed, with an error in a change of 13% (15% among films), against a bar of 10% and 69% for predicting no change", "least_change_taken_as_resolved": "17%"}}}, "atoms_in_the_cell": {"In": 12, "O": 64, "Si": 9, "Sn": 14}, "density_g_per_cm3": 5.651, "mean_coordination": 5.143, "mean_bond_length_angstrom": 2.006, "formation_energy_ev_per_atom": -2.038, "static_dielectric_constant": 14.691, "refractive_index": 1.989, "electronic_dielectric_constant": 3.795, "hse06_gap_between_levels_at_gamma_ev": 2.555, "failures": ["It gave no elastic constants. They came out unstable, which this method's noise can cause."], "structure_from_the_learned_potential": {"cubic_cell_side_angstrom": 10.875, "positions_angstrom": {"In": [[10.426, 8.685, 6.494], [5.846, 5.421, 3.353], [8.126, 9.592, 8.262], [3.284, 0.45, 1.579], [3.479, 2.377, 7.846], [5.412, 2.191, 10.726], [6.147, 4.908, 7.153], [6.615, 1.954, 3.019], [8.255, 7.198, 4.739], [3.672, 5.25, 10.055], [2.615, 9.596, 7.053], [8.418, 2.929, 8.705]], "O": [[0.394, 10.573, 2.778], [9.337, 0.185, 0.31], [7.874, 9.511, 1.577], [2.649, 7.101, 10.832], [1.095, 9.772, 5.461], [3.712, 7.645, 6.854], [3.122, 9.252, 1.33], [10.548, 7.03, 5.074], [0.313, 1.371, 4.915], [5.141, 0.389, 3.223], [5.439, 5.963, 8.903], [1.254, 8.065, 7.538], [10.346, 5.749, 9.963], [2.733, 10.72, 3.648], [3.089, 9.436, 9.133], [4.026, 2.39, 1.503], [4.308, 3.34, 9.454], [7.826, 6.285, 2.905], [6.824, 8.83, 4.849], [4.241, 9.956, 5.582], [2.392, 5.285, 8.471], [3.903, 1.796, 5.031], [4.081, 5.355, 1.286], [5.1, 0.848, 8.117], [6.582, 0.7, 5.829], [8.353, 4.929, 7.774], [5.309, 7.987, 10.622], [10.824, 0.235, 8.354], [9.708, 2.664, 7.025], [6.911, 1.184, 0.985], [9.897, 8.619, 8.687], [1.417, 8.252, 3.387], [6.63, 5.851, 0.377], [8.265, 0.873, 3.417], [4.919, 7.272, 3.118], [5.983, 3.439, 4.496], [9.267, 9.017, 3.894], [0.106, 5.566, 7.419], [6.518, 3.83, 1.947], [1.553, 0.186, 0.12], [9.098, 10.282, 6.438], [1.94, 4.122, 0.128], [2.153, 6.263, 4.933], [8.671, 4.987, 4.813], [7.655, 7.422, 9.406], [1.622, 2.626, 2.913], [4.522, 0.319, 10.755], [2.39, 0.793, 7.022], [6.089, 6.304, 5.593], [6.017, 9.075, 7.794], [7.109, 3.459, 10.266], [0.661, 3.88, 5.17], [4.193, 3.93, 6.445], [10.183, 2.828, 9.953], [8.922, 4.53, 1.006], [7.012, 10.124, 10.056], [1.395, 2.812, 8.246], [8.584, 7.518, 6.787], [6.596, 2.92, 7.419], [7.755, 0.91, 8.29], [0.003, 8.555, 0.592], [9.942, 3.101, 3.211], [3.76, 4.293, 3.758], [0.388, 5.838, 2.855]], "Si": [[0.91, 6.827, 4.05], [7.702, 10.728, 0.527], [4.402, 3.346, 4.924], [4.132, 0.272, 4.472], [1.333, 9.836, 3.862], [0.415, 2.726, 4.015], [7.372, 4.43, 0.678], [6.32, 6.825, 10.0], [6.493, 1.292, 7.319]], "Sn": [[9.328, 6.677, 8.554], [2.798, 3.901, 1.972], [9.818, 9.491, 1.991], [10.854, 0.982, 10.15], [2.062, 6.389, 6.884], [8.008, 10.464, 4.81], [0.712, 4.35, 9.404], [9.428, 4.973, 2.849], [9.902, 4.459, 6.195], [5.386, 8.215, 6.019], [4.054, 7.476, 1.404], [0.484, 1.477, 6.891], [1.781, 8.942, 10.689], [5.056, 9.869, 9.415]]}}, "structure_relaxed_by_dft": {"cubic_cell_side_angstrom": 10.825, "positions_angstrom": {"In": [[10.406, 8.585, 6.382], [5.809, 5.433, 3.32], [8.189, 9.655, 8.289], [3.163, 0.495, 1.551], [3.385, 2.354, 7.805], [5.36, 2.198, 10.731], [6.091, 4.913, 7.099], [6.643, 1.999, 3.083], [8.221, 7.15, 4.67], [3.67, 5.193, 10.045], [2.619, 9.527, 7.008], [8.335, 2.956, 8.656]], "O": [[0.482, 10.473, 2.715], [9.306, 0.206, 0.38], [7.82, 9.491, 1.641], [2.61, 7.055, 10.756], [1.144, 9.629, 5.385], [3.752, 7.587, 6.83], [3.044, 9.231, 1.293], [10.524, 6.868, 4.936], [0.21, 1.273, 4.887], [5.183, 0.463, 3.249], [5.408, 5.949, 8.863], [1.269, 7.972, 7.474], [10.348, 5.804, 9.928], [2.786, 10.639, 3.627], [3.068, 9.405, 9.082], [3.943, 2.422, 1.495], [4.27, 3.297, 9.399], [7.86, 6.287, 2.824], [6.842, 8.82, 4.816], [4.258, 9.924, 5.578], [2.392, 5.213, 8.457], [3.873, 1.799, 5.082], [4.01, 5.35, 1.332], [5.023, 0.825, 8.038], [6.577, 0.718, 5.777], [8.293, 4.936, 7.728], [5.274, 7.987, 10.575], [10.604, 0.265, 8.4], [9.595, 2.66, 6.966], [6.891, 1.237, 1.038], [9.907, 8.576, 8.626], [1.5, 8.122, 3.317], [6.551, 5.842, 0.392], [8.314, 0.915, 3.427], [4.904, 7.288, 3.094], [5.915, 3.5, 4.524], [9.305, 8.976, 3.91], [0.123, 5.507, 7.372], [6.521, 3.848, 1.983], [1.518, 0.204, 0.089], [9.156, 10.278, 6.416], [1.881, 4.066, 0.141], [2.215, 6.181, 4.921], [8.612, 4.903, 4.73], [7.64, 7.399, 9.382], [1.603, 2.491, 2.895], [4.504, 0.319, 10.743], [2.274, 0.752, 7.01], [6.089, 6.305, 5.535], [6.062, 9.063, 7.774], [7.043, 3.465, 10.23], [0.646, 3.776, 5.129], [4.079, 3.982, 6.436], [10.064, 2.892, 9.943], [8.897, 4.554, 0.953], [7.001, 10.114, 10.054], [1.306, 2.751, 8.249], [8.607, 7.453, 6.7], [6.506, 2.927, 7.368], [7.684, 0.938, 8.251], [10.802, 8.465, 0.612], [9.896, 3.055, 3.116], [3.666, 4.267, 3.745], [0.568, 5.645, 2.782]], "Si": [[1.0, 6.696, 3.982], [7.659, 10.716, 0.594], [4.323, 3.368, 4.926], [4.156, 0.295, 4.468], [1.411, 9.713, 3.794], [0.374, 2.616, 3.977], [7.335, 4.44, 0.682], [6.284, 6.823, 9.955], [6.42, 1.299, 7.269]], "Sn": [[9.294, 6.658, 8.509], [2.675, 3.906, 1.998], [9.777, 9.455, 1.988], [10.78, 1.076, 10.155], [2.131, 6.306, 6.865], [8.038, 10.439, 4.8], [0.686, 4.349, 9.359], [9.442, 4.944, 2.794], [9.853, 4.447, 6.129], [5.417, 8.219, 6.01], [3.986, 7.471, 1.398], [0.36, 1.401, 6.868], [1.716, 8.879, 10.585], [5.042, 9.842, 9.382]]}}, "run_times": ["r²SCAN response to a field in our DFT code, 4 runs (96 to 101 atoms): 23 to 33 s each on one H100."]}